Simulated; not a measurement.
{"formula": "TlSr2YCu2O7", "space_group": "P4/mmm", "property": "altermagnetism and spin splitting", "method": {"name": "r²SCAN+U (U = 3 eV on Cu)", "program": "dft", "known_error": "Its classing of a given order agreed with a second analysis for all 137 antiferromagnets in our tests, so it is as sure as the calculated order and structure."}, "notes": ["The values leave out spin–orbit coupling.", "The remaining notes are on the crystal's structure and ground state.", "In our tests on ten oxides and oxychlorides of divalent Cu, the gap in r²SCAN with a U missed measured ones by 0.4 eV on average, and was from 1.0 too narrow to 0.4 too wide.", "r²SCAN+U can choose the wrong magnetic order, or give one to a crystal that really has none.", "Where Cu is beyond divalent, the gap and the moments can be false: r²SCAN with a U gave both to LaCuO₃, whose films are paramagnetic metals (Wang et al., arXiv:2504.07369, 2025)."], "structure": {"cell": {"a": 3.798, "c": 11.995}, "sites": [["Tl", "1a", 0, 0, 0], ["Sr", "2h", 0.5, 0.5, 0.2079], ["Y", "1d", 0.5, 0.5, 0.5], ["Cu", "2g", 0, 0, 0.3628], ["O", "1c", 0.5, 0.5, 0], ["O", "2g", 0, 0, 0.1725], ["O", "4i", 0, 0.5, 0.3796]], "relaxed_in": "r²SCAN+U (U = 3 eV on Cu)", "starting_structure": "a calculated one from the Materials Project"}, "values": {"is_altermagnet": false, "largest_spin_moment_within_a_sphere_μB": 0.59}, "ground_state": {"method": "r²SCAN+U", "program": "dft", "energy_above_hull_meV_per_atom": 0, "magnetic_order": "antiferromagnetic"}, "notes_on_the_results": {"notes": ["In the calculated order, spins are opposed in all of the Cu–Cu pairs at 3.29 Å and in all at 3.80 Å. The real crystal's pattern can be another.", "It isn't an altermagnet, since a translation takes one spin's atoms to the other's, which makes the two spins' bands the same at every k-point. None of the orders that were searched is one."]}}